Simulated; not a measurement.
{"formula": "Sr3LaBi4Cu2O12", "space_group": "P1", "property": "band gap", "method": {"name": "HSE06, without phonons or spin–orbit coupling", "program": "dft", "known_error": "In our tests HSE06 left no gap in two magnets that are measured to have one of about 1 eV or more."}, "notes": ["The calculation keeps the crystal's symmetry, so it could miss a gap that needs orbitals or charges to order, or atoms to pair.", "The remaining notes are on the crystal's structure and ground state.", "r²SCAN binds monovalent Cu in oxides too weakly against divalent Cu and the metal, by about 0.1 eV for each Cu atom in our test against measurement. So it makes Cu₂O unstable against CuO and Cu, though the real one is stable.", "Without a U, r²SCAN+rVV10 can turn an insulating oxide or halide with moments into a metal.", "r²SCAN+rVV10 can give a metal moments that are too large, or that the real one lacks, and can choose the wrong order."], "structure": {"cell": {"a": 5.297, "b": 5.348, "c": 12.328, "alpha": 91.56, "beta": 99.85, "gamma": 89.87}, "sites": [["Sr", "1a", 0, 0, 0], ["Sr", "1a", 0.1143, 0.0216, 0.2916], ["Sr", "1a", 0.4977, 0.4998, 0.9945], ["La", "1a", 0.6107, 0.5144, 0.2822], ["Bi", "1a", 0.2393, 0.5515, 0.523], ["Bi", "1a", 0.3751, 0.0185, 0.7705], ["Bi", "1a", 0.7379, 0.0191, 0.5254], ["Bi", "1a", 0.8766, 0.5184, 0.7702], ["Cu", "1a", 0.0559, 0.5096, 0.1425], ["Cu", "1a", 0.5559, 0.0089, 0.1425], ["O", "1a", 0.1365, 0.5013, 0.355], ["O", "1a", 0.1319, 0.9401, 0.5093], ["O", "1a", 0.3132, 0.2645, 0.1486], ["O", "1a", 0.3127, 0.7572, 0.1525], ["O", "1a", 0.4724, 0.4276, 0.7815], ["O", "1a", 0.4781, 0.9913, 0.9391], ["O", "1a", 0.6359, 0.0615, 0.3576], ["O", "1a", 0.638, 0.6263, 0.5026], ["O", "1a", 0.8053, 0.2626, 0.1481], ["O", "1a", 0.8055, 0.7557, 0.1521], ["O", "1a", 0.9674, 0.9274, 0.7808], ["O", "1a", 0.9811, 0.4927, 0.9385]], "relaxed_in": "r²SCAN+rVV10", "starting_structure": "a calculated one from the Alexandria database"}, "values": {"band_gap_eV": 0.0, "sizes_of_the_largest_moments_within_atomic_spheres_μB": {"Cu": 0.66}}, "ground_state": {"method": "r²SCAN+rVV10", "program": "dft", "energy_above_hull_meV_per_atom": 61, "band_gap_eV": 0.0, "band_gap_with_spin_orbit_eV": 0.0, "magnetic_order": "ferrimagnetic", "kind_of_order_is_decided_in_this_method": false}, "notes_on_the_results": {"notes": ["Neither spin has a gap at the Fermi level in HSE06.", "The remaining notes are on the crystal's structure and ground state.", "Its opposed Cu moments are equal, as in an antiferromagnet, and it counts as ferrimagnetic only because no symmetry relates their sites."]}, "run_times": {"this_property": ["HSE06 single point with band energies, 2 runs (22 atoms, 50 k-points, bands at 8 k-points, spin-polarised): 2.4 to 3.0 min each on 32 vCPUs (Intel Xeon).", "PBEsol+U single point, 2 runs (22 atoms, 9 k-points, spin-polarised): 24 to 34 s each on 4 vCPUs (Intel Xeon).", "PBEsol+U search for the lowest filling of the orbitals (22 atoms, 9 k-points, spin-polarised, light settings): 65 s on 4 vCPUs (Intel Xeon).", "Together these used 3.0 vCPU-hours."]}}